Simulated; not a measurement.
{"formula": "SrBi2Nb2O9", "space_group": "Cmc2_1", "property": "refractive index and optical absorption", "method": {"name": "r²SCAN by independent particles, moved to HSE06's gap, without excitons, local fields, phonons or spin–orbit coupling", "program": "dft", "known_error": "In our tests on 54 crystals with direct gaps over 1.2 eV, it missed the refractive index measured below the gap by 3% on average, while Abbe numbers were about a quarter too high, and absorption near the edge was often only half the measured."}, "notes": ["If p, d or f levels of Bi form a band edge, spin–orbit coupling mixes them, which can brighten a weak or forbidden transition, though not one that parity forbids, and can shrink the spread between polarisations.", "The onsets share the error of HSE06's gap. In our tests on 25 oxides of early transition metals to which it gave 2 to 4 eV, HSE06 missed the measured gap, mostly an edge of absorption, by 0.4 eV on average, and was usually too wide.", "Coordinates of k are in the reciprocal axes of the conventional cell."], "structure": {"cell": {"a": 24.981, "b": 5.573, "c": 5.591}, "sites": [["Sr", "4a", 0, 0.25, 0], ["Bi", "8b", 0.1998, 0.2188, 0.078], ["Nb", "8b", 0.0835, 0.2504, 0.4966], ["O", "4a", 0, 0.297, 0.4636], ["O", "8b", 0.0675, 0.0188, 0.7378], ["O", "8b", 0.0847, 0.4754, 0.1987], ["O", "8b", 0.1567, 0.1833, 0.4613], ["O", "8b", 0.2501, 0.479, 0.2829]], "relaxed_in": "r²SCAN", "starting_structure": "a calculated one from the Materials Project"}, "values": {"refractive_index_at_long_wavelengths": 2.26, "electronic_permittivity": 5.12, "refractive_index_at_589_nm": 2.34, "refractive_index_at_589_nm_by_polarisation": {"along a": 2.34, "along b": 2.35, "along c": 2.33}, "birefringence_at_long_wavelengths": 0.018, "birefringence_at_589_nm": 0.02, "abbe_number": 22, "onset_of_direct_absorption_at_1_per_μm_eV": 4.29, "onset_above_band_gap_eV": 0.65, "onset_of_direct_absorption_at_10_per_μm_eV": 4.67, "direct_absorption_at_589_nm_per_μm": 0, "efficiency_of_an_ideal_solar_cell_0.5_μm_thick_by_direct_absorption_percent": 0.0}, "ground_state": {"method": "r²SCAN", "program": "dft", "energy_above_hull_meV_per_atom": 0, "magnetic_order": "none"}, "notes_on_the_results": {"notes": ["Every transition is moved up by 0.82 eV, which makes the least direct gap 3.64 eV, as in HSE06. That is also its band gap.", "The transition across r²SCAN's least direct gap, at the zone-boundary point k = (1, 0, 0), is forbidden or nearly so: its Kane energy 2|p|²/m is under 0.01 eV. The first transition at that point whose mean Kane energy is 1 eV or more lies 1.33 eV higher.", "Direct absorption that is under 1 per μm, but can still matter in a thick piece, begins at the least direct gap of 3.64 eV.", "Some polarisation reaches 1 per μm at 4.24 eV, and at 4.40 eV all of them do, a spread of 0.17 eV. By axis, it is first reached at 4.36 eV along a, 4.24 eV along b and 4.40 eV along c.", "Up to 11 eV, the mean ε₂, smoothed, has peaks of 9.4 at 6.3 eV and 5.3 at 8.4 eV.", "The remaining notes are on the crystal's structure and ground state.", "Without spin–orbit coupling, a wide gap in r²SCAN of an oxide of Bi is typically within about 10% of the measured edge of absorption."]}, "run_times": {"this_property": ["HSE06 single point (28 atoms, 36 k-points): 54 s on 16 vCPUs (AMD EPYC).", "HSE06 single point with band energies (28 atoms, 36 k-points, bands at 1 k-point): 72 s on 16 vCPUs (AMD EPYC).", "r²SCAN single point with independent-particle optics, 2 runs (28 atoms, 48 k-points): 35 s (1 k-point for the optics, 74 empty bands) and 7.8 min (114 empty bands) on 4 vCPUs (AMD EPYC).", "Together these used 67 vCPU-minutes."]}}